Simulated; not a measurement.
{"reaction": "[Ni(H₂PO₄)₂(H₂O)₄] + H₂PO₄⁻ ⇌ [Ni(H₂PO₄)₃(H₂O)₃]⁻ + H₂O", "what": "Binding of H₂PO₄⁻, to give Ni(II) with 3 × phosphate, at a net charge of −1", "ligand": {"name": "phosphate", "as_a_neutral_molecule": "H₃PO₄", "SMILES_without_its_movable_protons,_and_with_its_donors_numbered": "[O-:1]P([O-:2])([O-:3])=[O:4]"}, "about": "An equilibrium in water at 25 °C and infinite dilution, of the sort that decides what wet etches, cleans and polishes dissolve and keep in solution. A complex here has one central atom, and is given in its lowest form found, with whatever number of bound waters that has. Ions and ligands are crossed to fill series, so many of these species would really precipitate, polymerise or react further, or form too slowly to be seen, and none of that is considered.", "series": ["Binding of H₂PO₄⁻, to give M(II) with 3 × phosphate, at a net charge of −1", "Binding of L, with a charge of −1, to give Ni(II) with 3 × L, at a net charge of −1", "Binding of H₂PO₄⁻, to give Ni(II) with n × phosphate, at a net charge of +2 − n"], "method": {"solvent": "There are two models of the water, both inside a continuum. The fuller one gives each solute 12 explicit outer waters, beyond any that are bound to its centre. The other has no outer waters. The continuum has no hydrogen bonds, and hydrates small or highly charged ions too weakly, so without outer waters a reaction that neutralises charge is often too favourable by many powers of ten.", "structures": "The learned potential OrbMol-v2, with a cheap continuum and corrections from DFT, searched the number of bound waters, the donors, the protons' places, the shape and the conformation. The lowest forms were then relaxed in B3LYP-D4 by PySCF, in C-PCM water with SMD's radii, with def2-SVP on H to F, def2-TZVP on heavier atoms (less the main groups' f functions), and diffuse functions on N, chalcogens and halogens. They were ranked by their free energy in ωB97M-V, the main method, less 8 kJ/mol for each bound water, which is our estimate of its gain from outer waters. The lowest was given outer waters, as were any close second and any likely form with one or two more bound waters, which may last only among outer ones. The lowest of those was then taken, by that method and the potential's vibrations, or by DFT's own where those were in doubt. It's used in every method. The model with no outer waters uses the form from which that cluster was begun, which needn't be its own lowest. Except under its clusters, a species is described below as it is with no outer waters.", "outer_waters": "The learned potential searched about 250 arrangements of the outer waters on that form, and B3LYP-D4 relaxed the whole of the likeliest cluster in which the solute keeps its protons and ligands. Its vibrations are from one-sided differences of DFT's forces, less the potential's estimate of their anharmonic error. A solute X has the chemical potential of X(H₂O)₁₂, less that of (H₂O)₁₂ at a twelfth of the liquid's concentration. One minimum so stands for the liquid's many arrangements. Bound waters may come off as it relaxes, which leaves more than 12 outer ones, and those further ones are subtracted at water's own chemical potential. The solute's conformation isn't searched again among the waters, so it may keep an inner hydrogen bond that they would really open. A free ligand, or an ion with only water's ligands, usually has the mean of two or three independent searches. Any CCSD(T) value with outer waters is ωB97M-V's, plus what CCSD(T) changes in the reaction without them, in which each proton is for this counted as H₃O⁺ less H₂O. There is none if a species has another form among the waters.", "free_energies": "All methods share the terms for nuclear motion: a rigid rotor with B3LYP-D4's unscaled harmonic vibrations, from differences of its forces, with Grimme's free-rotor entropy for modes under about 100 cm⁻¹. Small imaginary wavenumbers, which waters' nearly free turns often give, count as real. The terms include the spin's multiplicity and the symmetry number, which for a complex and its clusters is that of its donors on the nearest ideal polyhedron, halved if it's chiral and its ligand isn't. A linear complex has the whole molecule's, if that is larger. Other forms, conformers and orbital degeneracy aren't counted. Solutes are at 1 mol/L, and water is the pure liquid.", "stand_ins": "So it searched again, with a closed-shell element standing in for the centre, for the forms and outer waters of [Ni(H₂PO₄)₃(H₂O)₃]⁻. DFT relaxed both results with the real element, and the second was taken if it was clearly lower or a new form.", "energies": "Final energies are single points by PySCF, in the def2-TZVPD basis with density fitting, in SMD's continuum of water at 25 °C, with SMD18's radii for Br and I and at least 2 Å for each metal. Elements past Kr have def2's scalar-relativistic core potentials, and there is no other relativity, no spin–orbit coupling and no counterpoise correction. The second continuum is C-PCM, with 1.2 times the van der Waals radii (1.32 Å for H, and at least 2.4 Å for metals) and no surface tensions. The values in a vacuum are on the same structures. There most ions with two or more negative charges don't bind their last electrons, which only the basis holds in. Open shells are unrestricted. Several fillings of the centre's open shell were tried where its levels lie close. ", "water": "With outer waters, a water molecule's chemical potential is the step from (H₂O)₁₂ to (H₂O)₁₃, by the means of about 16 searches of each. Without them, it's that of one molecule in the continuum, at 55.34 mol/L.", "properties": "Charges, spins and Wiberg's bond orders are of ωB97M-V's orbitals in SMD, in intrinsic atomic orbitals that are built on the free atoms' Hartree–Fock orbitals. The frontier levels are that calculation's too, where the lowest empty one is often a diffuse state, and the dipole is about the centre of mass.", "tests": "Of 464 species that were searched again with twice the starts, 13 came out over 14 kJ/mol lower with outer waters, which is 2.5 powers of ten in a constant, and 13 as much higher. The largest fall was 25 kJ/mol. Of 925 searches of outer waters on ions that had several, 1 ended over 25 kJ/mol above their middle one, or the lower of two. Such a stray is left out, but wouldn't be noticed in a complex with a ligand, which nearly always has only one. In 189 reactions with no outer waters, ωB97M-V/def2-QZVPPD was 2.9 kJ/mol from the main method on average (4.2% of their free energies' mean size). In 189 reactions with no outer waters, ωB97M-V by Psi4 was 0.9 kJ/mol from the main method on average (1.3% of their free energies' mean size).", "runs": "The runs below include those on rival forms, whose warnings needn't apply to the forms that are used."}, "results": [{"model": "with 12 outer waters", "equation": "[Ni(H₂PO₄)₂(H₂O)₄] + H₂PO₄⁻ ⇌ [Ni(H₂PO₄)₃(H₂O)₃]⁻ + H₂O", "known_error": "Against 553 binding constants that were measured, or follow from measured constants, ωB97M-V's values with 12 outer waters were 2.5 powers of ten off on average (50% of their mean size), with a mean error of +1.8. The other methods' average misses were: PBE0-D3(BJ) 3.3, r²SCAN-D4 2.9, CCSD(T) 2.5 (on 131). Between like-charged cases that differ only in the ion or the ligand, the 2741 changes were off by 67% of their measured mean size, and 92% of the 1754 of a power of ten or more had the right sign. Within one oxidation state, the 2708 changes were off by 67% of their measured mean size, and 92% of the 1736 of a power of ten or more had the right sign. The check of ωB97M-V, whose marks were 2 powers of ten, 50% and 85%, was missed. For the 270 with a ligand that we class, like this one, as binding by one donor, the mean error was +0.3, with a standard deviation of 1.9. For the 16 with this case's charges, the mean error was −0.1, with a standard deviation of 2.0. For the 43 with this ion, the mean error was +3.4, with a standard deviation of 2.5. For the 30 with this ligand, the mean error was −0.5, with a standard deviation of 2.0.", "scatter": "Independent searches of one solute's outer waters scatter by about 6 kJ/mol, which here is a standard deviation of about 1.5 in the value.", "log₁₀ K of binding": {"ωB97M-V": 1.4, "PBE0-D3(BJ)": 2.0, "r²SCAN-D4": 1.2}, "agreement": "The 3 methods agree in sign, and span 0.8, or 57% of ωB97M-V's value. They share the structures and the model of the water, whose errors aren't in that spread."}, {"model": "with no outer waters", "equation": "[Ni(H₂PO₄)₂(H₂O)₄] + H₂PO₄⁻ ⇌ [Ni(H₂PO₄)₃(H₂O)₃]⁻ + H₂O", "known_error": "Against 553 binding constants that were measured, or follow from measured constants, ωB97M-V's values with no outer waters were 9.3 powers of ten off on average (185% of their mean size), with a mean error of +9.3. The other methods' average misses were: PBE0-D3(BJ) 10.0, r²SCAN-D4 10.1, LC-ωPBE-D3(BJ) 10.4, CCSD(T) 9.1 (on 188). Between like-charged cases that differ only in the ion or the ligand, the 2741 changes were off by 121% of their measured mean size, and 93% of the 1754 of a power of ten or more had the right sign. Within one oxidation state, the 2708 changes were off by 120% of their measured mean size, and 93% of the 1736 of a power of ten or more had the right sign. The check of ωB97M-V, whose marks were 2 powers of ten, 50% and 85%, was missed. For the 270 with a ligand that we class, like this one, as binding by one donor, the mean error was +6.9, with a standard deviation of 5.1. For the 16 with this case's charges, the mean error was +8.7, with a standard deviation of 4.2. For the 43 with this ion, the mean error was +9.3, with a standard deviation of 5.4. For the 30 with this ligand, the mean error was +6.5, with a standard deviation of 3.8.", "log₁₀ K of binding": {"ωB97M-V": 3.7, "PBE0-D3(BJ)": 3.6, "r²SCAN-D4": 3.8, "LC-ωPBE-D3(BJ)": 3.6}, "agreement": "The 4 methods agree in sign, and span 0.2, or 5% of ωB97M-V's value. They share the structures and the model of the water, whose errors aren't in that spread.", "in_another_continuum": {"ωB97M-V in C-PCM": 5.4}}], "free_energy's_parts_kJ_per_mol": {"ωB97M-V energy in a vacuum": -160.3, "ωB97M-V SMD solvation": 116.4, "B3LYP-D4 nuclear motion, with spin and symmetry": 23.1, "total with no outer waters": -20.8, "ωB97M-V change to the model with outer waters": 12.7, "total with 12 outer waters": -8.1}, "species": [{"species": "[Ni(H₂PO₄)₂(H₂O)₄]", "spin": "triplet", "spins_tried": ["triplet"], "ωB97M-V_⟨S²⟩": 2.003, "coordination_number": 6, "shape": "octahedral", "opposite_each_other": ["H₂O and H₂O", "H₂O and phosphoryl O of H₂PO₄", "H₂O and phosphoryl O of H₂PO₄"], "bonds_to_the_centre": [{"donor": "phosphoryl O of H₂PO₄", "B3LYP-D4_lengths_Å": [2.069, 2.093], "ωB97M-V_bond_orders": [0.18, 0.17]}, {"donor": "H₂O", "B3LYP-D4_lengths_Å": [2.095, 2.098, 2.101, 2.107], "ωB97M-V_bond_orders": [0.17, 0.16, 0.16, 0.16]}], "ωB97M-V_charges_e": {"Ni": 1.4, "H₂PO₄, on average": -0.82, "H₂O, on average": 0.06}, "ωB97M-V_spin_on_the_centre": 1.78, "the_ligands'_movable_protons_are_on": {"phosphoryl O": 4}, "most_positive_proton": {"on": "O", "ωB97M-V_charge_e": 0.439, "B3LYP-D4_bond_length_Å": 0.973}, "ωB97M-V_levels_eV": {"highest filled": -10.406, "lowest empty": 0.545}, "ωB97M-V_dipole_D": 15.57, "ωB97M-V_SMD_solvation_energy_kJ_per_mol": -195.2, "B3LYP-D4_zero_point_energy_kJ_per_mol": 469.6, "symmetry_number": 2, "searched": {"relaxations by the learned potential": 924, "constitutions ranked by DFT": 81, "forms that DFT began to relax": 12}, "other_forms": [{"form": "[Ni(H₂PO₄)₂(H₂O)₃]", "spin": "triplet", "shape": "octahedral", "donors": {"phosphoryl O of H₂PO₄": 3, "H₂O": 3}, "the_ligands'_movable_protons_are_on": {"phosphoryl O": 4}, "free_energy_above_it_with_no_outer_waters_kJ_per_mol": {"ωB97M-V": 18.0, "PBE0-D3(BJ)": 17.8, "r²SCAN-D4": 20.2, "LC-ωPBE-D3(BJ)": 15.1}}], "its_clusters_with_outer_waters": [{"hydrogen_bonds_given_to_the_outer_waters": 7, "hydrogen_bonds_taken_from_them": 7, "ωB97M-V_charge_on_them_e": 0.24, "B3LYP-D4_bonds_to_the_centre_Å": {"phosphoryl O of H₂PO₄": [2.085, 2.093], "H₂O": [2.066, 2.108, 2.115, 2.119]}, "ωB97M-V_chemical_potential_less_that_with_no_outer_waters_kJ_per_mol": -33.6}]}, {"species": "H₂PO₄⁻", "spin": "singlet", "the_ligands'_movable_protons_are_on": {"phosphoryl O": 2}, "most_positive_proton": {"on": "O", "ωB97M-V_charge_e": 0.425, "B3LYP-D4_bond_length_Å": 0.972}, "ωB97M-V_most_negative_donor's_charge_e": -1.15, "ωB97M-V_levels_eV": {"highest filled": -10.237, "lowest empty": 0.925}, "ωB97M-V_dipole_D": 7.3, "ωB97M-V_SMD_solvation_energy_kJ_per_mol": -314.3, "B3LYP-D4_zero_point_energy_kJ_per_mol": 95.9, "symmetry_number": 1, "searched": {"relaxations by the learned potential": 176, "constitutions ranked by DFT": 1, "forms that DFT began to relax": 2}, "its_clusters_with_outer_waters": [{"hydrogen_bonds_given_to_the_outer_waters": 2, "hydrogen_bonds_taken_from_them": 7, "ωB97M-V_charge_on_them_e": -0.21, "ωB97M-V_chemical_potential_less_that_with_no_outer_waters_kJ_per_mol": -25.5}, {"hydrogen_bonds_given_to_the_outer_waters": 2, "hydrogen_bonds_taken_from_them": 8, "ωB97M-V_charge_on_them_e": -0.24, "ωB97M-V_chemical_potential_less_that_with_no_outer_waters_kJ_per_mol": -30.9}, {"hydrogen_bonds_given_to_the_outer_waters": 2, "hydrogen_bonds_taken_from_them": 6, "ωB97M-V_charge_on_them_e": -0.21, "ωB97M-V_chemical_potential_less_that_with_no_outer_waters_kJ_per_mol": -27.9}]}, {"species": "[Ni(H₂PO₄)₃(H₂O)₃]⁻", "spin": "triplet", "spins_tried": ["triplet"], "ωB97M-V_⟨S²⟩": 2.003, "coordination_number": 6, "shape": "octahedral", "opposite_each_other": ["H₂O and H₂O", "H₂O and phosphoryl O of H₂PO₄", "phosphoryl O of H₂PO₄ and phosphoryl O of H₂PO₄"], "bonds_to_the_centre": [{"donor": "phosphoryl O of H₂PO₄", "B3LYP-D4_lengths_Å": [2.049, 2.067, 2.104], "ωB97M-V_bond_orders": [0.18, 0.18, 0.17]}, {"donor": "H₂O", "B3LYP-D4_lengths_Å": [2.112, 2.116, 2.121], "ωB97M-V_bond_orders": [0.16, 0.16, 0.15]}], "ωB97M-V_charges_e": {"Ni": 1.4, "H₂PO₄, on average": -0.85, "H₂O, on average": 0.05}, "ωB97M-V_spin_on_the_centre": 1.78, "the_ligands'_movable_protons_are_on": {"phosphoryl O": 6}, "most_positive_proton": {"on": "O", "ωB97M-V_charge_e": 0.44, "B3LYP-D4_bond_length_Å": 0.972}, "ωB97M-V_levels_eV": {"highest filled": -10.129, "lowest empty": 0.626}, "ωB97M-V_dipole_D": 17.71, "ωB97M-V_SMD_solvation_energy_kJ_per_mol": -362.3, "B3LYP-D4_zero_point_energy_kJ_per_mol": 505.7, "symmetry_number": 2, "searched": {"relaxations by the learned potential": 648, "constitutions ranked by DFT": 64, "forms that DFT began to relax": 18}, "other_forms": [{"form": "[Ni(H₂PO₄)₃(H₂O)₂]⁻", "spin": "triplet", "shape": "octahedral", "donors": {"phosphoryl O of H₂PO₄": 4, "H₂O": 2}, "the_ligands'_movable_protons_are_on": {"phosphoryl O": 6}, "free_energy_above_it_with_no_outer_waters_kJ_per_mol": {"ωB97M-V": 15.9, "PBE0-D3(BJ)": 12.0, "r²SCAN-D4": 14.3, "LC-ωPBE-D3(BJ)": 10.9}}], "B3LYP-D4_harmonic_wavenumbers_cm⁻¹": "36 48 77 85 94 95 102 112 126 133 136 143 147 151 160 165 174 182 192 193 203 208 247 262 275 286 295 316 328 353 358 375 378 397 398 462 469 474 478 479 486 496 503 516 518 528 552 572 710 716 727 799 809 826 841 851 853 883 886 890 989 991 1010 1014 1062 1080 1145 1156 1177 1201 1231 1258 1565 1592 1638 3024 3080 3368 3529 3605 3635 3745 3754 3754 3761 3801 3831", "B3LYP-D4_atoms_Å": "Ni 0.000 0.000 0.000; O 1.217 1.708 -0.160; P 1.080 2.970 -1.014; O 1.739 2.702 -2.437; O -0.466 3.146 -1.402; O 1.643 4.217 -0.425; O -1.659 0.896 0.802; P -1.809 2.164 1.588; O -1.739 3.477 0.870; O -3.203 2.010 2.359; O -0.677 2.097 2.735; O 1.468 -1.234 -0.769; P 2.496 -0.627 -1.697; O 3.497 -1.738 -2.240; O 3.453 0.328 -0.842; O 1.939 0.097 -2.894; O 0.758 -0.234 1.958; O -1.146 -1.777 0.164; O -0.743 0.324 -1.954; H 1.728 -0.214 1.964; H 1.803 1.731 -2.685; H -0.942 1.280 -2.000; H -1.024 3.336 -0.585; H -3.520 2.826 2.782; H -0.397 2.959 3.087; H 3.847 -2.342 -1.562; H 2.874 0.982 -0.373; H 0.479 0.567 2.448; H -1.766 -1.730 0.910; H -0.596 -2.558 0.335; H 0.041 0.207 -2.534", "its_clusters_with_outer_waters": [{"hydrogen_bonds_given_to_the_outer_waters": 6, "hydrogen_bonds_taken_from_them": 9, "ωB97M-V_charge_on_them_e": 0.07, "B3LYP-D4_bonds_to_the_centre_Å": {"phosphoryl O of H₂PO₄": [2.049, 2.076, 2.099], "H₂O": [2.109, 2.117, 2.124]}, "ωB97M-V_chemical_potential_less_that_with_no_outer_waters_kJ_per_mol": -58.0}], "the_first_cluster's_B3LYP-D4_atoms_Å": "Ni 0.000 0.000 0.000; O 1.078 1.626 -0.776; P 0.698 2.660 -1.830; O 0.967 2.051 -3.268; O -0.881 2.852 -1.842; O 1.397 3.979 -1.670; O -1.407 1.215 0.860; P -1.294 2.602 1.475; O -1.537 3.741 0.523; O -2.312 2.680 2.683; O 0.141 2.740 2.151; O 1.317 -1.348 -0.872; P 2.336 -0.926 -1.917; O 3.363 -2.069 -2.219; O 3.238 0.235 -1.268; O 1.750 -0.444 -3.223; O 1.115 0.181 1.781; O -1.064 -1.680 0.747; O -1.219 -0.074 -1.729; H 2.108 0.093 1.703; H 1.228 1.070 -3.269; H -1.485 0.845 -1.925; H -1.215 3.254 -0.971; H -2.484 1.784 3.127; H 0.824 3.353 1.679; H 3.812 -2.501 -1.407; H 2.603 0.947 -0.963; H 0.945 1.110 2.053; H -2.020 -1.453 0.715; H -0.881 -1.758 1.710; H -0.685 -0.349 -2.494; O 4.257 2.777 1.332; H 4.661 2.686 0.425; H 4.934 3.202 1.879; O 1.917 4.220 1.045; H 1.755 4.212 0.072; H 2.770 3.735 1.164; O -3.520 -0.408 1.041; H -2.886 0.334 0.872; H -4.273 -0.267 0.448; O -2.804 0.305 3.688; H -1.966 -0.215 3.702; H -3.278 -0.048 2.906; O 3.942 4.171 -2.713; H 3.788 3.740 -3.585; H 3.045 4.158 -2.300; O 3.774 0.047 1.544; H 3.996 1.006 1.604; H 3.805 -0.125 0.584; O 2.093 -2.958 1.202; H 1.733 -2.388 0.479; H 1.551 -3.761 1.184; O 3.700 0.154 -5.108; H 3.016 -0.110 -4.448; H 4.544 -0.085 -4.695; O 3.066 2.865 -5.027; H 2.238 2.739 -4.521; H 3.407 1.944 -5.108; O 4.421 -3.187 -0.149; H 3.636 -3.172 0.460; H 5.085 -2.617 0.269; O 5.213 2.341 -1.158; H 4.780 3.012 -1.749; H 4.732 1.513 -1.341; O -0.497 -1.237 3.430; H -0.092 -1.805 4.102; H 0.240 -0.730 3.011"}], "run_times": ["a search by a learned potential (OrbMol-v2, with a cheap continuum), with single points by B3LYP-D4 in C-PCM water in PySCF (27 atoms): 666 s on 16 vCPUs (AMD EPYC).", "relaxation of the likeliest forms by B3LYP-D4 in C-PCM water, in PySCF, 4 runs (27 to 31 atoms): 2,422 to 5,583 s each on 16 vCPUs (AMD EPYC, Intel Xeon).", "a search by a learned potential (OrbMol-v2, with a cheap continuum), with single points and forces by B3LYP-D4 in C-PCM water in PySCF, 3 runs (27 to 31 atoms): 1,324 to 3,620 s each on 16 vCPUs (AMD EPYC).", "a search by a learned potential (OrbMol-v2, with a cheap continuum), with single points by B3LYP-D4 in C-PCM water in PySCF, 2 runs (3 to 7 atoms): 18 to 44 s each on 8 vCPUs (AMD EPYC).", "relaxation of the likeliest forms by B3LYP-D4 in C-PCM water, in PySCF, 2 runs (3 to 7 atoms): 17 to 50 s each on 4 vCPUs (AMD EPYC).", "vibrations by B3LYP-D4 in C-PCM water, in PySCF, 2 runs (3 to 7 atoms): 5 to 67 s each on 4 vCPUs (AMD EPYC).", "def2-TZVPD single points in PySCF, in four functionals in SMD water, and in ωB97M-V also in C-PCM and a vacuum, 3 runs (3 to 7 atoms): 11 to 94 s each on 4 vCPUs (AMD EPYC).", "def2-TZVPD single points in PySCF, in four functionals in SMD water, and in ωB97M-V also in C-PCM and a vacuum, 6 runs (24 to 28 atoms): 1,261 to 2,145 s each on 8 vCPUs (AMD EPYC, Intel Xeon).", "vibrations by B3LYP-D4 in C-PCM water, in PySCF, 6 runs (24 to 31 atoms): 1,008 to 1,564 s each on 32 vCPUs (AMD EPYC, Intel Xeon).", "a search of outer waters by a learned potential (OrbMol-v2, with a cheap continuum), 5 runs (43 to 67 atoms): 651 to 1,412 s each on 32 vCPUs (AMD EPYC, Intel Xeon).", "relaxation with outer waters by B3LYP-D4 in C-PCM water, in PySCF, 3 runs (63 to 67 atoms): 3,906 to 4,807 s each on 32 vCPUs (AMD EPYC).", "vibrations with outer waters by B3LYP-D4 in C-PCM water, in PySCF, 19 runs (43 to 67 atoms): 1,238 to 5,140 s each on 32 vCPUs (AMD EPYC, Intel Xeon).", "def2-TZVPD single points in PySCF, in three functionals in SMD water (63 atoms): 2,030 s on 32 vCPUs (Intel Xeon).", "relaxation with outer waters by B3LYP-D4 in C-PCM water, in PySCF, 3 runs (43 atoms): 320 to 361 s each on 16 vCPUs (AMD EPYC, Intel Xeon).", "def2-TZVPD single points in PySCF, in three functionals in SMD water, 3 runs (43 atoms): 411 to 801 s each on 16 vCPUs (AMD EPYC).", "a search by a learned potential (OrbMol-v2, with a cheap continuum and a closed-shell stand-in for the centre), with single points and forces by B3LYP-D4 in C-PCM water in PySCF (31 atoms): 4,059 s on 16 vCPUs (AMD EPYC).", "def2-TZVPD single points in PySCF, in four functionals in SMD water, and in ωB97M-V also in C-PCM and a vacuum, 5 runs (31 atoms): 1,133 to 1,510 s each on 16 vCPUs (AMD EPYC, Intel Xeon).", "a search of outer waters by a learned potential (OrbMol-v2, with a cheap continuum), with a closed-shell stand-in for the centre (67 atoms): 2,356 s on 32 vCPUs (AMD EPYC).", "def2-TZVPD single points in PySCF, in three functionals in SMD water (67 atoms): 1,851 s on 60 vCPUs (Intel Xeon)."]}